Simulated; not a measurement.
{"formula": "TlGe3TaO9", "space_group": "P-6c2", "property": "orbital make-up of the electronic states", "method": {"name": "r²SCAN, with Löwdin's projections of the states", "program": "our DFT code", "known_error": "In our tests on 61 crystals, our DFT code and VASP agreed within 0.05 eV on a centre and 1 point on a share nine times in ten, but another choice of orbitals often changes a share by 10 to 60% of itself, and typically moves a centre by 0.1 eV, or by 0.3 for an early metal's d and 0.7 for a metal's p."}, "notes": ["Our DFT code projects the states on free atoms' orbitals, made orthogonal by Löwdin's method, and our own script averages over energy, so counts and shares are approximate.", "A shell's centre is the mean energy of the middle 80% of its filled states, over all its element's atoms, and its marks are the means around their 10% and 90% points. Its count includes its share of the bonds, so a formally empty shell has one too.", "What a shell has below the lowest energy that is counted, as in the 2s bands of N, O and F, is left out, so its count can be short.", "Energies are from the valence-band top, and states are counted down to −12 eV, or −17 for Tl 6s and Ge 4s. A shell may have gaps between its marks, so its centre is a mean and needn't be a level. Weight in a distant band can pull a mark far out, and the centre too.", "The shares of the highest filled and the lowest empty state are means over any states that are degenerate with them. Those within 0.3 eV can differ, since a flatter band nearby can outweigh that state.", "The rest of the states lies in shells that aren't named, such as most elements' outer s, or in no orbital, as between the atoms. Most metals' empty p shells aren't projected on, so their neighbours' counts and shares take in part of that weight.", "These states are calculated without spin–orbit coupling, which would split Ta 5d and Tl 6p.", "The remaining notes are on the crystal's structure and ground state.", "In a wide-gap oxide of Ti, V, Nb, Ta, Mo or W, the gap in r²SCAN is typically 0 to 15% below the measured edge of absorption, by our tests."], "structure": {"cell": {"a": 7.047, "c": 10.196}, "sites": [["Tl", "2a", 0, 0, 0], ["Ge", "6k", 0.4511, 0.0445, 0.25], ["Ta", "2c", "1/3", "2/3", 0], ["O", "6k", 0.4032, 0.2666, 0.25], ["O", "12l", 0.1063, 0.4333, 0.1102]], "relaxed_in": "r²SCAN", "starting_structure": "a measured one from the Crystallography Open Database"}, "values": {"filled_shells": {"Tl 6s": {"electrons_per_atom": 1.9, "centre_eV": -1.89, "lower_mark_eV": -3.9, "upper_mark_eV": -0.1}, "Tl 6p": {"electrons_per_atom": 0.4, "centre_eV": -2.07, "lower_mark_eV": -4.1, "upper_mark_eV": -0.8}, "Ge 4s": {"electrons_per_atom": 0.5, "centre_eV": -7.47, "lower_mark_eV": -8.1, "upper_mark_eV": -5.0}, "Ge 4p": {"electrons_per_atom": 0.9, "centre_eV": -4.18, "lower_mark_eV": -5.8, "upper_mark_eV": -2.0}, "Ta 5d": {"electrons_per_atom": 2.3, "centre_eV": -3.65, "lower_mark_eV": -6.0, "upper_mark_eV": -1.8}, "O 2p": {"electrons_per_atom": 5.0, "centre_eV": -2.35, "lower_mark_eV": -5.7, "upper_mark_eV": -0.5}}, "shares_within_0.3_eV_of_the_valence_band_top_percent": {"O 2p": 78, "Tl 6s": 19, "Ta 5d": 1, "the rest": 2}, "shares_within_0.3_eV_of_the_conduction_band_bottom_percent": {"Ta 5d": 38, "Ge 4s": 18, "Tl 6p": 14, "O 2p": 12, "Ge 4p": 5, "the rest": 13}, "shares_of_the_highest_filled_state_percent": {"O 2p": 71, "Tl 6s": 26, "Ta 5d": 1, "the rest": 1}, "shares_of_the_lowest_empty_state_percent": {"Ta 5d": 40, "Ge 4s": 28, "O 2p": 11, "Ge 4p": 2, "Tl 6s": 1, "the rest": 17}}, "ground_state": {"method": "r²SCAN", "program": "our DFT code", "energy_above_hull_meV_per_atom": 15, "magnetic_order": "none"}, "run_times": {"this_property": ["Our DFT code, r²SCAN single point with density of states (28 atoms, 48 k-points, 486-point k-mesh for the density of states): 51 s on 16 vCPUs (AMD EPYC)."]}}